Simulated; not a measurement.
{"formula": "MnHPO3", "space_group": "P2_1/c", "property": "a calculation that gave no result", "of": {"calculation": "magnetocrystalline anisotropy", "settings": {"functional": "r2SCAN", "self-consistent": false}}, "method": {"name": "magnetocrystalline anisotropy, for the crystal as relaxed in r²SCAN+U (U = 1.7 eV on Mn)", "program": "dft"}, "notes": ["The remaining notes are on the crystal's structure and ground state.", "In our tests on oxides of divalent Mn or Ni, the gap in r²SCAN with a U was mostly too narrow, by up to 1.8 eV.", "r²SCAN+U can choose the wrong magnetic order, or give one to a crystal that really has none."], "structure": {"cell": {"a": 8.078, "b": 8.226, "c": 10.428, "beta": 124.89}, "sites": [["Mn", "4e", 0.027, 0.2083, 0.0127], ["Mn", "4e", 0.3219, 0.134, 0.8759], ["H", "4e", 0.2709, 0.5806, 0.877], ["H", "4e", 0.4007, 0.5062, 0.1449], ["P", "4e", 0.0919, 0.0074, 0.314], ["P", "4e", 0.4479, 0.6477, 0.2341], ["O", "4e", 0.0153, 0.5134, 0.3645], ["O", "4e", 0.0437, 0.084, 0.6518], ["O", "4e", 0.1493, 0.1746, 0.3934], ["O", "4e", 0.2833, 0.7288, 0.6411], ["O", "4e", 0.3483, 0.2081, 0.2273], ["O", "4e", 0.4687, 0.5917, 0.3838]], "relaxed_in": "r²SCAN+U (U = 1.7 eV on Mn)", "starting_structure": "a measured one from the Crystallography Open Database"}, "ground_state": {"method": "r²SCAN+U", "program": "dft", "energy_above_hull_meV_per_atom": 0, "magnetic_order": "antiferromagnetic"}, "notes_on_the_results": {"notes": ["The anisotropy is not settled, since the spins' response to spin–orbit coupling comes out unstable. An unstable response may be the method's fault, or the calculated collinear order may be no minimum."]}, "run_times": {"this_calculation": ["r²SCAN single point with force-theorem magnetic anisotropy, stopped by an error, 3 runs (48 atoms, 3×3×3 k-mesh, spin-polarised): 2.5 to 4.4 min each on 16 vCPUs (Intel Xeon), summing to 11 min."]}}